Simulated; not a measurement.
{"formula": "MoNi5Zn4", "space_group": "P4/mmm", "property": "orbital make-up of the electronic states", "method": {"name": "r²SCAN, with Löwdin's projections of the states", "program": "our DFT code", "known_error": "In our tests on 61 crystals, our DFT code and VASP agreed within 0.05 eV on a centre and 1 point on a share nine times in ten, but another choice of orbitals often changes a share by 10 to 60% of itself, and typically moves a centre by 0.1 eV, or by 0.3 for an early metal's d and 0.7 for a metal's p."}, "notes": ["Our DFT code projects the states on free atoms' orbitals, made orthogonal by Löwdin's method, and our own script averages over energy, so counts and shares are approximate.", "A shell's centre is the mean energy of the middle 80% of its filled states, over all its element's atoms, and its marks are the means around their 10% and 90% points. Its count includes its share of the bonds, so a formally empty shell has one too.", "In our tests against measurement (in arXiv:1505.05245 and arXiv:2007.11150), r²SCAN put the d states of Zn and Cd 1.6 to 3.2 eV too high.", "Energies are from the Fermi level, and states are counted down to −12 eV, or −17 for Mo 4d and Zn 3d. A shell may have gaps between its marks, so its centre is a mean and needn't be a level. Weight in a distant band can pull a mark far out, and the centre too.", "Densities of states are of both spins, and are converged to about 5%, except beside narrow peaks and in dips. Those at the Fermi level are averaged over about 0.1 eV, so beside a steep edge they take in its tail.", "The rest of the states lies in shells that aren't named, such as most elements' outer s, or in no orbital, as between the atoms. Most metals' empty p shells aren't projected on, so their neighbours' counts and shares take in part of that weight."], "structure": {"cell": {"a": 2.656, "c": 16.759}, "sites": [["Mo", "1a", 0, 0, 0], ["Ni", "1d", 0.5, 0.5, 0.5], ["Ni", "2h", 0.5, 0.5, 0.1092], ["Ni", "2h", 0.5, 0.5, 0.305], ["Zn", "2g", 0, 0, 0.208], ["Zn", "2g", 0, 0, 0.4026]], "relaxed_in": "r²SCAN", "starting_structure": "a calculated one from the Alexandria database"}, "values": {"filled_shells": {"Mo 4d": {"electrons_per_atom": 5.3, "centre_eV": -2.94, "lower_mark_eV": -4.9, "upper_mark_eV": -0.6}, "Ni 3d": {"electrons_per_atom": 9.0, "centre_eV": -1.87, "lower_mark_eV": -3.5, "upper_mark_eV": -0.8}, "Zn 3d": {"electrons_per_atom": 10.0, "centre_eV": -7.45, "lower_mark_eV": -8.0, "upper_mark_eV": -6.8}}, "states_at_the_fermi_level_per_eV_per_atom": 0.42, "mean_states_per_eV_per_atom_in_ranges_from_the_fermi_level": {"−1.5 to 0 eV": 1.35, "−0.3 to 0 eV": 0.49, "0 to 0.3 eV": 0.37, "0 to 1.5 eV": 0.43}, "shares_at_the_fermi_level_percent": {"Ni 3d": 52, "Mo 4d": 22, "Zn 3d": 1, "the rest": 25}, "states_at_the_fermi_level_per_eV_per_atom_of_its_element": {"Mo 4d": 0.93, "Ni 3d": 0.45, "Zn 3d": 0.011}}, "ground_state": {"method": "r²SCAN", "program": "our DFT code", "energy_above_hull_meV_per_atom": 11, "magnetic_order": "none"}, "notes_on_the_results": {"notes": ["Within 1.5 eV of the Fermi level the density of states, per eV and atom and averaged over about 0.1 eV, is highest (2.77) at −1.20 eV. It stays above half of that from −2.53 to −0.88 eV, which reaches beyond those 1.5 eV. Within 1.5 eV of the Fermi level it is lowest (0.36) at +1.30 eV."]}, "run_times": {"this_property": ["Our DFT code, r²SCAN single point with density of states (10 atoms, 507 k-points, 2,500-point k-mesh for the density of states): 21 s on 16 vCPUs (AMD EPYC)."]}}